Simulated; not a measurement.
{"formula": "Cu2MgSiSe2S2", "space_group": "Fmm2", "property": "electric field gradients and quadrupole couplings", "method": {"name": "r²SCAN", "program": "dft", "known_error": "In our tests on 74 crystals, 83 quadrupole couplings of various elements lay typically 10% from the measured ones, and within 25% four times in five, though small ones can be far off."}, "notes": ["The gradients are for atoms at rest. Vzz is the tensor's principal value of largest size. A coupling is the size of eQVzz/h, for the isotope's tabulated quadrupole moment Q (Stone, IAEA, INDC(NDS)-0833, 2021).", "The remaining notes are on the crystal's structure and ground state.", "r²SCAN puts Cu's and Ag's filled d levels too high, so such a compound's gap is typically 0.6 to 1.1 eV too narrow, and can close."], "structure": {"cell": {"a": 7.812, "b": 7.831, "c": 10.549}, "sites": [["Cu", "8b", 0.25, 0.25, 0], ["Mg", "4a", 0, 0, 0.2232], ["Si", "4a", 0, 0, 0.7327], ["Se", "8c", 0, 0.2318, 0.8638], ["S", "8d", 0.2214, 0, 0.61]], "relaxed_in": "r²SCAN", "starting_structure": "a calculated one from the Open Quantum Materials Database"}, "values": {"sites": {"Cu": {"Vzz_1e21_V_per_m2": 1.89, "asymmetry": 0.15, "Vzz_axis": "at 82° to its shortest bond (to S)", "isotope": "63Cu", "quadrupole_coupling_size_MHz": 10.1, "highest_NQR_line_MHz": 5.05}, "Mg": {"Vzz_1e21_V_per_m2": 1.22, "asymmetry": 0.46, "isotope": "25Mg", "quadrupole_coupling_size_MHz": 5.86, "highest_NQR_line_MHz": 1.69}, "Si": {"Vzz_1e21_V_per_m2": -0.064, "asymmetry": 0.63}, "Se": {"Vzz_1e21_V_per_m2": 25.0, "asymmetry": 0.1}, "S": {"Vzz_1e21_V_per_m2": 10.3, "asymmetry": 0.36, "isotope": "33S", "quadrupole_coupling_size_MHz": 17.4, "highest_NQR_line_MHz": 8.86}}}, "ground_state": {"method": "r²SCAN", "program": "dft", "energy_above_hull_meV_per_atom": 25, "magnetic_order": "none"}, "notes_on_the_results": {"notes": ["By Löwdin's projections, Cu's d orbitals hold 9.84 electrons, and dxy + dx²−y² − (dxz + dyz)/2 − dz² is 0.00, with z along the axis of Vzz. These counts move charge from anions to cations, so they compare only between sites with like neighbours, and to about 0.03 electron. A positive imbalance makes Vzz more positive, but uneven p orbitals, which aren't counted, often outweigh it."]}, "run_times": {"this_property": ["r²SCAN single point with electric field gradients (8 atoms, 245 k-points): 13 s on 4 vCPUs (AMD EPYC).", "r²SCAN single point (8 atoms, 245 k-points): 17 s on 4 vCPUs (AMD EPYC).", "Together these used 2.0 vCPU-minutes."]}}